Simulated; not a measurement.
{"formula": "Zr2AuZn2", "space_group": "P4/mbm", "property": "Mössbauer parameters", "of": {"nucleus": "197Au"}, "method": {"name": "r²SCAN", "program": "dft", "known_error": "Those of linear gold(I) were 11 to 38% too small, and those of square-planar gold(III) up to 1.9 mm/s off, most of all where the measured one is near zero."}, "notes": ["Spin–orbit coupling is left out, which can move the gradients at and beside Au. In our tests it moved some heavy elements' by next to nothing, and Bi's in Bi₂Se₃ by over half.", "The line was fitted to shifts from −1.47 to +2.45 mm/s, so one outside that range may be further off."], "structure": {"cell": {"a": 6.713, "c": 4.001}, "sites": [["Zr", "4g", 0.1705, 0.6705, 0], ["Au", "2b", 0, 0, 0.5], ["Zn", "4h", 0.3705, 0.8705, 0.5]], "relaxed_in": "r²SCAN", "starting_structure": "a calculated one from the Open Quantum Materials Database"}, "values": {"sites": {"Au": {"isomer_shift_mm_per_s": null, "quadrupole_splitting_mm_per_s": 1.7, "Vzz_1e21_V_per_m2": 16.0, "asymmetry": 0, "Vzz_axis": "along c"}}}, "ground_state": {"method": "r²SCAN", "program": "dft", "energy_above_hull_meV_per_atom": 20, "magnetic_order": "none"}, "notes_on_the_results": {"notes": ["The parameters are for atoms at rest. Velocities are for the γ ray of 77.3 keV. The splitting has the sign of eQVzz, for the ground level's tabulated quadrupole moment Q of +547 mb (Stone, IAEA, INDC(NDS)-0833, 2021).", "At Au the isomer shift comes out as +3.25 mm/s.", "By Löwdin's projections in the DFT code, Au's d orbitals hold 9.60 electrons, and dxy + dx²−y² − (dxz + dyz)/2 − dz² is −0.03, with z along the axis of Vzz. These counts move charge from anions to cations, so they compare only between sites with like neighbours, and to about 0.03 electron. A positive imbalance makes Vzz more positive, but uneven p orbitals, which aren't counted, often outweigh it.", "The isomer shift is against a source in Pt, from the density at the nucleus by a straight line that is fitted to the measured shifts of 12 sites. It misses those by nearly a fifth of their range, so the shift isn't given as a value."]}, "run_times": {"this_property": ["r²SCAN single point with electric field gradients (10 atoms, 2,200 k-points): 61 s on 4 vCPUs (Intel Xeon).", "r²SCAN single point with electric field gradients on a coarser k-mesh as a check (10 atoms, 1,024 k-points): 36 s on 4 vCPUs (Intel Xeon).", "r²SCAN single point (10 atoms, 504 k-points): 41 s on 4 vCPUs (Intel Xeon).", "Together these used 9.2 vCPU-minutes."]}}